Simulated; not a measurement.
{"formula": "RbPbBr3", "space_group": "Pnma", "property": "electric field gradients and quadrupole couplings", "method": {"name": "r²SCAN+rVV10", "program": "dft", "known_error": "In our tests on 74 crystals, 83 quadrupole couplings of various elements lay typically 10% from the measured ones, and within 25% four times in five, though small ones can be far off."}, "notes": ["The gradients are for atoms at rest. Vzz is the tensor's principal value of largest size. A coupling is the size of eQVzz/h, for the isotope's tabulated quadrupole moment Q (Stone, IAEA, INDC(NDS)-0833, 2021). A site's number counts its element's sites in the structure's order.", "Spin–orbit coupling is left out, which can move the gradients at and beside Pb. In our tests it moved some heavy elements' by next to nothing, and Bi's in Bi₂Se₃ by over half.", "We haven't compared a gradient at Pb with measurement, so the known error doesn't cover it.", "The remaining notes are on the crystal's structure and ground state.", "Without spin–orbit coupling, the gap in r²SCAN+rVV10 of a halide of Tl or Pb is typically about 10% too narrow.", "With spin–orbit coupling a gap in r²SCAN+rVV10 is usually too narrow, so it needn't be nearer the real one than the gap without."], "caution": "Some of these results are doubtful; see the notes after them.", "structure": {"cell": {"a": 9.334, "b": 4.562, "c": 16.263}, "sites": [["Rb", "4c", 0.0933, 0.25, 0.1744], ["Pb", "4c", 0.3312, 0.25, 0.9389], ["Br", "4c", 0.1853, 0.25, 0.7845], ["Br", "4c", 0.343, 0.25, 0.5097], ["Br", "4c", 0.4725, 0.25, 0.1178]], "relaxed_in": "r²SCAN+rVV10", "starting_structure": "a calculated one from the Open Quantum Materials Database"}, "values": {"sites": {"Rb": {"Vzz_1e21_V_per_m2": -0.84, "asymmetry": 0.9, "isotope": "87Rb", "quadrupole_coupling_size_MHz": 2.72, "highest_NQR_line_MHz": 1.53}, "Pb": {"Vzz_1e21_V_per_m2": -10.9, "asymmetry": 0.82}, "Br1": {"Vzz_1e21_V_per_m2": 13.2, "asymmetry": 0.37, "Vzz_axis": "towards a neighbouring Pb", "isotope": "79Br", "quadrupole_coupling_size_MHz": 98.8, "highest_NQR_line_MHz": 50.5}, "Br2": {"Vzz_1e21_V_per_m2": -11.9, "asymmetry": 0.46, "Vzz_axis": "at 82° to its shortest bond (to Pb)", "isotope": "79Br", "quadrupole_coupling_size_MHz": 88.9, "highest_NQR_line_MHz": 46.0}, "Br3": {"Vzz_1e21_V_per_m2": 2.59, "asymmetry": 0.88, "Vzz_axis": "along b", "isotope": "79Br", "quadrupole_coupling_size_MHz": 19.3, "highest_NQR_line_MHz": 10.8}}}, "ground_state": {"method": "r²SCAN+rVV10", "program": "dft", "energy_above_hull_meV_per_atom": 2, "magnetic_order": "none"}, "notes_on_the_results": {"notes": ["By Löwdin's projections, Br1's p orbital along the axis of Vzz holds 1.73 electrons, and the two across it 1.92 each on average; Br2's p orbital along the axis of Vzz holds 1.93 electrons, and the two across it 1.79 each on average; Br3's p orbital along the axis of Vzz holds 1.79 electrons, and the two across it 1.83 each on average. These counts move charge from anions to cations, so they compare only between sites with like neighbours, and to about 0.03 electron. In our tests an imbalance of under 0.2 electron followed the gradient poorly.", "Where the asymmetry is near 1, Vzz's sign and axis say little."]}, "run_times": {"this_property": ["r²SCAN+rVV10 single point with electric field gradients (20 atoms, 60 k-points): 13 s on 16 vCPUs (AMD EPYC).", "r²SCAN+rVV10 single point (20 atoms, 60 k-points): 26 s on 16 vCPUs (Intel Xeon).", "Together these used 10 vCPU-minutes."]}}